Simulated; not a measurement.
{"formula": "BaTiO3", "space_group": "Pm-3m", "property": "surface energy and band edges", "of": {"face": "(1 0 0)", "terminations": ["BaO, with TiO2 at 2.00 Å beneath it as cut", "TiO2, with BaO at 2.00 Å beneath it as cut"]}, "method": {"name": "r²SCAN on a slab, with HSE06 for the band edges that are marked so", "program": "dft", "known_error": "In our tests on ten faces, ionisation energies were on average 0.4 eV off in HSE06 and 0.8 in r²SCAN, and up to 1.1 and 1.7 too low (MgO), and seven faces' affinities 0.3 and 0.4 eV off on average, and up to 0.9 and 1.2; the surface energy is untested."}, "notes": ["The band edges are the crystal's own, and leave out the face's states in the gap, which either side may hold.", "The cut breaks 25.1 Ba–O (2.82 Å) and 6.3 Ti–O (2.00 Å) bonds per nm², for the two new faces together.", "The slab's two sides differ, so its energy and stress are their means, and any pair of numbers is in the order of the terminations.", "The slab is bare and stoichiometric. A learned potential (PET-OMat) chose its cut and starting positions, from which r²SCAN relaxed it, with its middle held. A reconstruction may have been missed.", "The remaining notes are on the crystal's structure and ground state.", "A measured crystal that otherwise matches it is reported with a distortion to a lower symmetry, which the calculated one lacks.", "The crystal lies 9 meV per atom above another structure of this formula, a measured one (COD 9016624) in space group R3m.", "A real form can lie above another if it is made at high pressure or temperature. DFT can also misrank two forms, as r²SCAN puts rutile above anatase, and hcp Co above bcc.", "The gap in r²SCAN is typically 20 to 30% too narrow, by our tests."], "caution": "Some of these results are doubtful; see the notes after them.", "values": {"mean_surface_energy_J_per_m2": 1.13, "ionisation_energy_eV": [2.93, 7.04], "electron_affinity_eV": [0.76, 4.87], "ionisation_energy_hse06_eV": [3.59, 7.7], "electron_affinity_hse06_eV": [0.37, 4.47], "filled_surface_states_above_valence_top_eV": 1.25, "empty_surface_states_below_conduction_bottom_eV": 0.24, "mean_tensile_surface_stress_averaged_over_directions_N_per_m": 2.4, "outer_atoms_move_out_from_slab_middle_A": [{"Ba": -0.08, "O": -0.04}, {"Ti": -0.12, "O": -0.02}]}, "measured": ["Measured on BaTiO3 (phase not stated): electron affinity 3.82 eV (conduction band minimum relative to vacuum)."], "structure": {"cell": {"a": 3.994}, "sites": [["Ba", "1a", 0, 0, 0], ["Ti", "1b", 0.5, 0.5, 0.5], ["O", "3c", 0, 0.5, 0.5]], "relaxed_in": "r²SCAN", "starting_structure": "a calculated one from the Materials Project", "slab": {"atoms": 30, "thickness_A": 24.0, "surface_cell": {"a": 3.99, "b": 3.99, "gamma": 90.0}}}, "ground_state": {"method": "r²SCAN", "program": "dft", "energy_above_hull_meV_per_atom": 9, "magnetic_order": "none"}, "notes_on_the_results": {"notes": ["Relaxed in the learned potential, the crystal itself gains a little by distorting, which may have lowered this surface energy by up to 0.10 J/m².", "Another cut of this face gives 1.2 J/m²."]}, "run_times": {"this_property": ["The learned potential PET-OMat, first guess at the structure, which DFT may not use (5 atoms): 10 s on 4 vCPUs (Intel Xeon).", "The learned potential PET-OMat, screening and relaxations of candidate slabs, 3 runs (at most 128 atoms): from 41 s (1 face) to 3.1 min (7 faces) on 16 vCPUs (AMD EPYC), summing to 4.9 min.", "r²SCAN relaxation in a fixed cell, 7 runs (cell with vacuum): from 51 s (30 atoms, 36 k-points, 6 steps) to 6.5 min (60 atoms, 15 k-points, 16 steps) on 16 vCPUs (AMD EPYC), summing to 19 min.", "r²SCAN relaxation in a fixed cell (20 atoms, 25 k-points, cell with vacuum, 5 steps): 46 s on 4 vCPUs (AMD EPYC).", "r²SCAN single point, 14 runs: from 3 s (5 atoms, 252 k-points) to 2.2 min (40 atoms, 18 k-points, cell with vacuum) on 4 vCPUs (AMD EPYC), summing to 8.8 min.", "r²SCAN single point, 4 runs (cell with vacuum): from 25 s (55 atoms, 12 k-points) to 76 s (60 atoms, 12 k-points) on 16 vCPUs, summing to 3.0 min.", "r²SCAN single point with band energies, 4 runs (cell with vacuum): from 41 s (30 atoms, 64 k-points, bands at 23 k-points) to 3.0 min (60 atoms, 18 k-points, bands at 26 k-points) on 16 vCPUs (AMD EPYC), summing to 7.6 min.", "r²SCAN single point with band energies, 2 runs (5 atoms, bands at 1 k-point): 1 s (108 k-points) and 2 s (128 k-points) on 4 vCPUs (AMD EPYC).", "HSE06 single point, 5 runs: from 11 s (5 atoms, 128 k-points) to 12 min (60 atoms, 6 k-points, cell with vacuum) on 16 vCPUs (AMD EPYC), summing to 25 min.", "Together these used 17 vCPU-hours.", "These runs were for 4 cuts of its faces together."]}}